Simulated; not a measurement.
{"material": "amorphous Zn₀.₇Zr₀.₃O₀.₇₉N₀.₃₄ on GaN", "family": "amorphous insulators on GaN and silicon carbide", "design": {"channel": "GaN", "host": "Zn", "guest": "Zr", "share": 0.3, "nitrogen": 0.3}, "what": "one periodic stack of amorphous Zn₀.₇Zr₀.₃O₀.₇₉N₀.₃₄ and GaN(0001), with two interfaces", "formula": "Ga120Zn44Zr19H18N144O55", "method": "Quenched from the melt with the learned potential PET-MAD, and partly relaxed in r²SCAN with the channel's inner planes held. The barriers use this stack's line-up, HSE06 edges for the channel, and dielectric-dependent PBE0 edges for the vibrating glass. The channel is two mirrored halves, whose backs are capped with hydrogen and face each other across a gap.", "check_against_measurements": {"summary": "Barriers for holes were compared with 18 photoemission values from three groups, mostly of simple oxides on GaN. A change of insulator within one group's values was 0.63 eV off, against 1.03 eV for predicting no change, but among the metal oxides alone it was hardly better than predicting no change. Barriers for electrons failed the same check (1.6 eV off, no better than no change), and oxynitrides, the interface's own dipole and the other properties are unchecked.", "properties": {"barrier for holes": {"bar": "missed, with an error in a change of 0.63 eV, where 0.5 was allowed and predicting no change gives 1.03", "least_change_taken_as_resolved": "0.65 eV"}}, "failed": {"barrier for electrons": "an error in a change of 1.63 eV, against a bar of 0.50 and 1.60 for predicting no change"}}, "known_limit": "Against 12 measured cases on GaN and SiC, ten of this method's conduction edges were within about 0.8 eV, as often high as low. MgO's was about 3 eV too low, and that of an oxide of Al and Ti 1.5 eV too high. So a change in the barrier for electrons between insulators was no better than predicting none.", "caveats": ["By our own rule, a cell is partly crystallised if its cations' strongest Bragg peak is over half a perfect crystal's. Glassy ones have 0.15 to 0.4 of it, and some lie between.", "The hybrid's gaps of these glasses can miss those of real films by about 2 eV either way. Silica's is 9.9 eV against a measured 8.9 (Afanas'ev and Stesmans, 2000), and MgO's barriers on GaN are 2.3 eV for holes and 0.1 for electrons, against a measured 1.2 and 2.8 (Supardan and colleagues, 2019)."], "against_photoemission": "This very pair wasn't compared. In the check's ZnO on GaN, the barrier for holes is 0.71 eV below one group's measured value. Nitrogen moves the valence edge, and this design may miss by another amount.", "quench_ps": 14.1, "partly_crystallised": false, "strongest_bragg_peak_of_the_cations": 0.317, "barriers_ev": {"electrons": 0.025, "holes": -0.047}, "r2scan_gap_at_one_k_point_ev": 1.115, "largest_force_left_ev_angstrom": 0.091, "structure_from_learned_potential": {"lattice_angstrom": [[9.567, 5.524, 0.0], [-9.567, 5.524, 0.0], [0.0, 0.0, 47.674]], "sites_fractional": [["Ga", 0.0021, 0.4989, 0.5877], ["Ga", 0.1713, 0.8369, 0.5875], ["Ga", 0.0056, 0.0017, 0.5872], ["Ga", 0.1703, 0.3352, 0.5881], ["Ga", 0.3367, 0.6709, 0.589], ["Ga", 0.3416, 0.1727, 0.5898], ["Ga", 0.5064, 0.5046, 0.5879], ["Ga", 0.6669, 0.8365, 0.5879], ["Ga", 0.5062, 0.0035, 0.5883], ["Ga", 0.6716, 0.3358, 0.5919], ["Ga", 0.8358, 0.6698, 0.587], ["Ga", 0.8377, 0.1667, 0.5906], ["N", 0.1686, 0.6679, 0.5751], ["N", 0.3386, 0.0045, 0.5754], ["N", 0.1729, 0.1698, 0.5752], ["N", 0.3377, 0.5034, 0.5756], ["N", 0.5016, 0.8359, 0.5746], ["N", 0.5073, 0.3381, 0.5756], ["N", 0.6696, 0.6712, 0.5746], ["N", 0.8366, 0.0003, 0.5752], ["N", 0.6721, 0.1711, 0.576], ["N", 0.8353, 0.5011, 0.5757], ["N", 0.0039, 0.8345, 0.5744], ["N", 0.0031, 0.3333, 0.5751], ["Ga", 0.1669, 0.6667, 0.5341], ["Ga", 0.3344, 0.0011, 0.5342], ["Ga", 0.168, 0.1674, 0.5341], ["Ga", 0.3339, 0.5006, 0.5343], ["Ga", 0.5001, 0.8338, 0.5339], ["Ga", 0.5014, 0.3336, 0.5346], ["Ga", 0.6668, 0.6673, 0.5337], ["Ga", 0.8335, 0.0004, 0.5342], ["Ga", 0.6678, 0.1679, 0.5349], ["Ga", 0.8328, 0.499, 0.5344], ["Ga", 0.0005, 0.8334, 0.5336], ["Ga", 0.0, 0.3327, 0.5342], ["N", 0.0, 0.5, 0.5206], ["N", 0.1667, 0.8333, 0.5206], ["N", 0.0, 0.0, 0.5206], ["N", 0.1667, 0.3333, 0.5206], ["N", 0.3333, 0.6667, 0.5206], ["N", 0.3333, 0.1667, 0.5206], ["N", 0.5, 0.5, 0.5206], ["N", 0.6667, 0.8333, 0.5206], ["N", 0.5, 0.0, 0.5206], ["N", 0.6667, 0.3333, 0.5206], ["N", 0.8333, 0.6667, 0.5206], ["N", 0.8333, 0.1667, 0.5206], ["Ga", 0.0, 0.5, 0.4796], ["Ga", 0.1667, 0.8333, 0.4796], ["Ga", 0.0, 0.0, 0.4796], ["Ga", 0.1667, 0.3333, 0.4796], ["Ga", 0.3333, 0.6667, 0.4796], ["Ga", 0.3333, 0.1667, 0.4796], ["Ga", 0.5, 0.5, 0.4796], ["Ga", 0.6667, 0.8333, 0.4796], ["Ga", 0.5, 0.0, 0.4796], ["Ga", 0.6667, 0.3333, 0.4796], ["Ga", 0.8333, 0.6667, 0.4796], ["Ga", 0.8333, 0.1667, 0.4796], ["N", 0.1667, 0.6667, 0.4661], ["N", 0.3333, 1.0, 0.4661], ["N", 0.1667, 0.1667, 0.4661], ["N", 0.3333, 0.5, 0.4661], ["N", 0.5, 0.8333, 0.4661], ["N", 0.5, 0.3333, 0.4661], ["N", 0.6667, 0.6667, 0.4661], ["N", 0.8333, 1.0, 0.4661], ["N", 0.6667, 0.1667, 0.4661], ["N", 0.8333, 0.5, 0.4661], ["N", 0.0, 0.8333, 0.4661], ["N", 1.0, 0.3333, 0.4661], ["Ga", 0.1667, 0.6667, 0.4251], ["Ga", 0.3333, 1.0, 0.4251], ["Ga", 0.1667, 0.1667, 0.4251], ["Ga", 0.3333, 0.5, 0.4251], ["Ga", 0.5, 0.8333, 0.4251], ["Ga", 0.5, 0.3333, 0.4251], ["Ga", 0.6667, 0.6667, 0.4251], ["Ga", 0.8333, 1.0, 0.4251], ["Ga", 0.6667, 0.1667, 0.4251], ["Ga", 0.8333, 0.5, 0.4251], ["Ga", 0.0, 0.8333, 0.4251], ["Ga", 1.0, 0.3333, 0.4251], ["N", 0.0, 0.5, 0.4117], ["N", 0.1667, 0.8333, 0.4117], ["N", 0.0, 0.0, 0.4117], ["N", 0.1667, 0.3333, 0.4117], ["N", 0.3333, 0.6667, 0.4117], ["N", 0.3333, 0.1667, 0.4117], ["N", 0.5, 0.5, 0.4117], ["N", 0.6667, 0.8333, 0.4117], ["N", 0.5, 0.0, 0.4117], ["N", 0.6667, 0.3333, 0.4117], ["N", 0.8333, 0.6667, 0.4117], ["N", 0.8333, 0.1667, 0.4117], ["Ga", 0.0, 0.5, 0.3706], ["Ga", 0.1667, 0.8333, 0.3706], ["Ga", 0.0, 0.0, 0.3706], ["Ga", 0.1667, 0.3333, 0.3706], ["Ga", 0.3333, 0.6667, 0.3706], ["Ga", 0.3333, 0.1667, 0.3706], ["Ga", 0.5, 0.5, 0.3706], ["Ga", 0.6667, 0.8333, 0.3706], ["Ga", 0.5, 0.0, 0.3706], ["Ga", 0.6667, 0.3333, 0.3706], ["Ga", 0.8333, 0.6667, 0.3706], ["Ga", 0.8333, 0.1667, 0.3706], ["N", 0.1667, 0.6667, 0.3572], ["N", 0.3333, 1.0, 0.3572], ["N", 0.1667, 0.1667, 0.3572], ["N", 0.3333, 0.5, 0.3572], ["N", 0.5, 0.8333, 0.3572], ["N", 0.5, 0.3333, 0.3572], ["N", 0.6667, 0.6667, 0.3572], ["N", 0.8333, 1.0, 0.3572], ["N", 0.6667, 0.1667, 0.3572], ["N", 0.8333, 0.5, 0.3572], ["N", 0.0, 0.8333, 0.3572], ["N", 1.0, 0.3333, 0.3572], ["H", 0.3333, 1.0, 0.3358], ["H", 0.1667, 0.1667, 0.3358], ["H", 0.3333, 0.5, 0.3358], ["H", 0.5, 0.8333, 0.3358], ["H", 0.6667, 0.6667, 0.3358], ["H", 0.6667, 0.1667, 0.3358], ["H", 0.8333, 0.5, 0.3358], ["H", 0.0, 0.8333, 0.3358], ["H", 1.0, 0.3333, 0.3358], ["Ga", 0.0018, 0.5031, 0.0075], ["Ga", 0.1681, 0.8413, 0.9996], ["Ga", 0.0002, 0.0052, 0.002], ["Ga", 0.1691, 0.3407, 0.0004], ["Ga", 0.3367, 0.6714, 0.999], ["Ga", 0.3338, 0.1785, 0.9997], ["Ga", 0.5035, 0.5084, 0.9999], ["Ga", 0.6655, 0.8374, 0.0014], ["Ga", 0.4967, 0.0037, 0.9976], ["Ga", 0.6698, 0.3377, 0.0001], ["Ga", 0.8317, 0.6706, 0.0005], ["Ga", 0.8327, 0.1652, 0.9976], ["N", 0.1696, 0.6716, 0.0129], ["N", 0.334, 0.0082, 0.0132], ["N", 0.1663, 0.1736, 0.0142], ["N", 0.3356, 0.5067, 0.0136], ["N", 0.4987, 0.8391, 0.0131], ["N", 0.5053, 0.3422, 0.0133], ["N", 0.6681, 0.672, 0.0141], ["N", 0.8321, 0.003, 0.0142], ["N", 0.6675, 0.1685, 0.0121], ["N", 0.8347, 0.5042, 0.0137], ["N", 0.9995, 0.8356, 0.0137], ["N", 0.9972, 0.3332, 0.0133], ["Ga", 0.1695, 0.6695, 0.055], ["Ga", 0.3344, 0.0017, 0.0539], ["Ga", 0.1673, 0.1674, 0.0547], ["Ga", 0.3341, 0.5011, 0.0544], ["Ga", 0.4999, 0.8347, 0.0542], ["Ga", 0.5003, 0.3342, 0.0543], ["Ga", 0.6666, 0.6673, 0.0547], ["Ga", 0.8331, 0.0005, 0.0547], ["Ga", 0.6665, 0.1659, 0.0535], ["Ga", 0.8315, 0.5002, 0.0554], ["Ga", 0.0002, 0.8336, 0.0545], ["Ga", 0.9991, 0.3305, 0.055], ["N", 0.0, 0.5, 0.0679], ["N", 0.1667, 0.8333, 0.0679], ["N", 0.0, 0.0, 0.0679], ["N", 0.1667, 0.3333, 0.0679], ["N", 0.3333, 0.6667, 0.0679], ["N", 0.3333, 0.1667, 0.0679], ["N", 0.5, 0.5, 0.0679], ["N", 0.6667, 0.8333, 0.0679], ["N", 0.5, 0.0, 0.0679], ["N", 0.6667, 0.3333, 0.0679], ["N", 0.8333, 0.6667, 0.0679], ["N", 0.8333, 0.1667, 0.0679], ["Ga", 0.0, 0.5, 0.109], ["Ga", 0.1667, 0.8333, 0.109], ["Ga", 0.0, 0.0, 0.109], ["Ga", 0.1667, 0.3333, 0.109], ["Ga", 0.3333, 0.6667, 0.109], ["Ga", 0.3333, 0.1667, 0.109], ["Ga", 0.5, 0.5, 0.109], ["Ga", 0.6667, 0.8333, 0.109], ["Ga", 0.5, 0.0, 0.109], ["Ga", 0.6667, 0.3333, 0.109], ["Ga", 0.8333, 0.6667, 0.109], ["Ga", 0.8333, 0.1667, 0.109], ["N", 0.1667, 0.6667, 0.1224], ["N", 0.3333, 1.0, 0.1224], ["N", 0.1667, 0.1667, 0.1224], ["N", 0.3333, 0.5, 0.1224], ["N", 0.5, 0.8333, 0.1224], ["N", 0.5, 0.3333, 0.1224], ["N", 0.6667, 0.6667, 0.1224], ["N", 0.8333, 1.0, 0.1224], ["N", 0.6667, 0.1667, 0.1224], ["N", 0.8333, 0.5, 0.1224], ["N", 0.0, 0.8333, 0.1224], ["N", 1.0, 0.3333, 0.1224], ["Ga", 0.1667, 0.6667, 0.1634], ["Ga", 0.3333, 1.0, 0.1634], ["Ga", 0.1667, 0.1667, 0.1634], ["Ga", 0.3333, 0.5, 0.1634], ["Ga", 0.5, 0.8333, 0.1634], ["Ga", 0.5, 0.3333, 0.1634], ["Ga", 0.6667, 0.6667, 0.1634], ["Ga", 0.8333, 1.0, 0.1634], ["Ga", 0.6667, 0.1667, 0.1634], ["Ga", 0.8333, 0.5, 0.1634], ["Ga", 0.0, 0.8333, 0.1634], ["Ga", 1.0, 0.3333, 0.1634], ["N", 0.0, 0.5, 0.1769], ["N", 0.1667, 0.8333, 0.1769], ["N", 0.0, 0.0, 0.1769], ["N", 0.1667, 0.3333, 0.1769], ["N", 0.3333, 0.6667, 0.1769], ["N", 0.3333, 0.1667, 0.1769], ["N", 0.5, 0.5, 0.1769], ["N", 0.6667, 0.8333, 0.1769], ["N", 0.5, 0.0, 0.1769], ["N", 0.6667, 0.3333, 0.1769], ["N", 0.8333, 0.6667, 0.1769], ["N", 0.8333, 0.1667, 0.1769], ["Ga", 0.0, 0.5, 0.2179], ["Ga", 0.1667, 0.8333, 0.2179], ["Ga", 0.0, 0.0, 0.2179], ["Ga", 0.1667, 0.3333, 0.2179], ["Ga", 0.3333, 0.6667, 0.2179], ["Ga", 0.3333, 0.1667, 0.2179], ["Ga", 0.5, 0.5, 0.2179], ["Ga", 0.6667, 0.8333, 0.2179], ["Ga", 0.5, 0.0, 0.2179], ["Ga", 0.6667, 0.3333, 0.2179], ["Ga", 0.8333, 0.6667, 0.2179], ["Ga", 0.8333, 0.1667, 0.2179], ["N", 0.1667, 0.6667, 0.2313], ["N", 0.3333, 1.0, 0.2313], ["N", 0.1667, 0.1667, 0.2313], ["N", 0.3333, 0.5, 0.2313], ["N", 0.5, 0.8333, 0.2313], ["N", 0.5, 0.3333, 0.2313], ["N", 0.6667, 0.6667, 0.2313], ["N", 0.8333, 1.0, 0.2313], ["N", 0.6667, 0.1667, 0.2313], ["N", 0.8333, 0.5, 0.2313], ["N", 0.0, 0.8333, 0.2313], ["N", 1.0, 0.3333, 0.2313], ["H", 0.3333, 1.0, 0.2527], ["H", 0.1667, 0.1667, 0.2527], ["H", 0.3333, 0.5, 0.2527], ["H", 0.5, 0.8333, 0.2527], ["H", 0.6667, 0.6667, 0.2527], ["H", 0.6667, 0.1667, 0.2527], ["H", 0.8333, 0.5, 0.2527], ["H", 0.0, 0.8333, 0.2527], ["H", 1.0, 0.3333, 0.2527], ["Zr", 0.2919, 0.7253, 0.7681], ["Zr", 0.4167, 0.6209, 0.7089], ["N", 0.0068, 0.6753, 0.675], ["Zr", 0.8284, 0.9573, 0.9375], ["Zn", 0.343, 0.0143, 0.6432], ["O", 0.8652, 0.8626, 0.6706], ["N", 0.3473, 0.8693, 0.8483], ["Zn", 0.0057, 0.8244, 0.6461], ["O", 0.5893, 0.6295, 0.7285], ["O", 0.4758, 0.8581, 0.7927], ["N", 0.6663, 0.056, 0.8538], ["O", 0.6928, 0.7783, 0.9103], ["Zn", 0.6718, 0.1229, 0.9422], ["N", 0.2447, 0.536, 0.7838], ["O", 0.7373, 0.4547, 0.7274], ["Zn", 0.8688, 0.1631, 0.6996], ["Zn", 0.7563, 0.4954, 0.9368], ["Zn", 0.003, 0.3264, 0.6455], ["Zr", 0.7043, 0.8947, 0.8675], ["N", 0.2654, 0.0303, 0.9038], ["N", 0.357, 0.9372, 0.6805], ["Zn", 0.3869, 0.4704, 0.775], ["Zn", 0.5155, 0.0358, 0.7056], ["N", 0.0513, 0.561, 0.8322], ["O", 0.6562, 0.8358, 0.6274], ["O", 0.9987, 0.008, 0.9634], ["Zn", 0.6775, 0.302, 0.8178], ["O", 0.5213, 0.5194, 0.628], ["Zn", 0.1929, 0.0301, 0.9464], ["Zn", 0.5825, 0.9688, 0.7555], ["Zr", 0.1573, 0.4568, 0.8227], ["Zn", 0.8231, 0.1021, 0.8205], ["N", 0.4687, 0.1681, 0.812], ["Zn", 0.8497, 0.5179, 0.6452], ["O", 0.3882, 0.4581, 0.6791], ["Zr", 0.0492, 0.8567, 0.7611], ["O", 0.5019, 0.5373, 0.9617], ["Zn", 0.664, 0.4381, 0.8754], ["N", 0.8443, 0.1615, 0.6301], ["O", 0.8612, 0.7289, 0.7411], ["N", 0.6958, 0.1447, 0.6878], ["Zn", 0.1155, 0.1903, 0.7981], ["Zn", 0.3384, 0.5094, 0.6425], ["Zr", 0.325, 0.8387, 0.9355], ["Zn", 0.6478, 0.8033, 0.7957], ["Zn", 0.4804, 0.2074, 0.7681], ["Zn", 0.0181, 0.9684, 0.7001], ["O", 0.176, 0.3763, 0.9625], ["O", 0.9766, 0.9005, 0.9178], ["Zr", 0.9582, 0.894, 0.825], ["O", 0.9394, 0.2651, 0.7544], ["Zn", 0.1788, 0.1664, 0.6422], ["O", 0.9075, 0.7311, 0.7987], ["Zn", 0.4389, 0.1898, 0.8934], ["Zn", 0.9165, 0.0747, 0.7583], ["N", 0.334, 0.2079, 0.9601], ["Zn", 0.8523, 0.0029, 0.6423], ["N", 0.3346, 0.6745, 0.629], ["N", 0.4689, 0.3469, 0.868], ["N", 0.8173, 0.5612, 0.8989], ["O", 0.0317, 0.3216, 0.6853], ["O", 0.9027, 0.9122, 0.8691], ["O", 0.9781, 0.3883, 0.8907], ["N", 0.1717, 0.8459, 0.96], ["Zr", 0.3542, 0.2315, 0.8335], ["Zn", 0.9923, 0.7752, 0.9459], ["Zn", 0.9211, 0.5666, 0.8074], ["O", 0.7099, 0.1561, 0.8002], ["N", 0.1497, 0.9255, 0.723], ["O", 0.2658, 0.4482, 0.7291], ["O", 0.0175, 0.9981, 0.6264], ["N", 0.6778, 0.3441, 0.6328], ["Zn", 0.3004, 0.0794, 0.6988], ["O", 0.7618, 0.4359, 0.7868], ["Zn", 0.6959, 0.1825, 0.6474], ["N", 0.033, 0.011, 0.7835], ["O", 0.8916, 0.0161, 0.7185], ["Zr", 0.4617, 0.8321, 0.6552], ["Zn", 0.1569, 0.6609, 0.6428], ["O", 0.1564, 0.0797, 0.8452], ["Zn", 0.1771, 0.767, 0.826], ["O", 0.679, 0.3382, 0.9608], ["O", 0.0127, 0.255, 0.8221], ["O", 0.1056, 0.215, 0.9072], ["Zn", 0.6886, 0.2852, 0.7099], ["Zn", 0.1678, 0.4104, 0.8946], ["Zn", 0.2303, 0.8832, 0.8767], ["O", 0.7707, 0.3669, 0.8543], ["O", 0.1746, 0.8403, 0.627], ["O", 0.6621, 0.8361, 0.9619], ["O", 0.8207, 0.6553, 0.9618], ["O", 0.5073, 0.9981, 0.6279], ["O", 0.002, 0.4938, 0.6274], ["Zn", 0.379, 0.7331, 0.8679], ["Zn", 0.7427, 0.8233, 0.7282], ["O", 0.3553, 0.7025, 0.9597], ["Zn", 0.7626, 0.2523, 0.7632], ["O", 0.1878, 0.8211, 0.786], ["O", 0.5689, 0.7601, 0.679], ["O", 0.7211, 0.9188, 0.762], ["O", 0.6804, 0.5415, 0.6759], ["Zn", 0.3342, 0.3687, 0.9449], ["N", 0.4807, 0.3747, 0.758], ["Zr", 0.5059, 0.6812, 0.9334], ["Zr", 0.5086, 0.0037, 0.822], ["O", 0.3638, 0.4962, 0.912], ["O", 0.7945, 0.0549, 0.9018], ["O", 0.292, 0.3425, 0.8115], ["O", 0.5854, 0.6134, 0.7896], ["N", 0.5709, 0.1308, 0.7449], ["O", 0.0378, 0.7849, 0.8547], ["Zr", 0.1782, 0.7632, 0.7014], ["O", 0.8312, 0.6778, 0.6262], ["Zn", 0.4406, 0.5093, 0.8718], ["O", 0.178, 0.337, 0.6279], ["O", 0.6201, 0.2101, 0.9067], ["O", 0.1317, 0.6438, 0.7382], ["Zr", 0.6876, 0.6997, 0.654], ["O", 0.4445, 0.795, 0.9079], ["O", 0.4284, 0.7825, 0.7358], ["O", 0.4809, 0.2562, 0.6919], ["Zr", 0.516, 0.3522, 0.6527], ["Zn", 0.5139, 0.4049, 0.7176], ["Zr", 0.7694, 0.2144, 0.8817], ["Zn", 0.1055, 0.4397, 0.7477], ["N", 0.7807, 0.9082, 0.8249], ["O", 0.2946, 0.675, 0.6845], ["Zn", 0.0202, 0.2519, 0.9422], ["Zn", 0.852, 0.6076, 0.7027], ["Zn", 0.1976, 0.3216, 0.6951], ["Zr", 0.0974, 0.0512, 0.888], ["Zr", 0.9939, 0.5755, 0.8757], ["O", 0.2629, 0.5153, 0.8603], ["N", 0.4852, 0.0114, 0.957], ["O", 0.1718, 0.1407, 0.6833], ["N", 0.8387, 0.1432, 0.9576], ["Zn", 0.4891, 0.1905, 0.9503], ["N", 0.3566, 0.186, 0.63], ["Zn", 0.8416, 0.7425, 0.8935], ["O", 0.5414, 0.7038, 0.861], ["O", 0.1533, 0.7035, 0.9007], ["Zr", 0.6855, 0.5507, 0.7635]]}, "structure_after_r2scan": {"lattice_angstrom": [[9.567, 5.524, 0.0], [-9.567, 5.524, 0.0], [0.0, 0.0, 47.674]], "sites_fractional": [["Ga", 0.9988, 0.4947, 0.5878], ["Ga", 0.1664, 0.8316, 0.5877], ["Ga", 0.0019, 0.9972, 0.5872], ["Ga", 0.166, 0.3303, 0.5882], ["Ga", 0.3336, 0.6666, 0.5889], ["Ga", 0.3369, 0.1675, 0.5898], ["Ga", 0.5024, 0.4998, 0.5881], ["Ga", 0.664, 0.8322, 0.588], ["Ga", 0.5019, 0.9985, 0.5884], ["Ga", 0.668, 0.3314, 0.5918], ["Ga", 0.8318, 0.6651, 0.5871], ["Ga", 0.8335, 0.162, 0.5904], ["N", 0.1655, 0.6639, 0.575], ["N", 0.3346, 0.9993, 0.5754], ["N", 0.1692, 0.1656, 0.575], ["N", 0.3342, 0.4987, 0.5755], ["N", 0.499, 0.8321, 0.5745], ["N", 0.5036, 0.3337, 0.5756], ["N", 0.6658, 0.6665, 0.5746], ["N", 0.8334, 0.9962, 0.575], ["N", 0.6678, 0.1664, 0.576], ["N", 0.8324, 0.4973, 0.5756], ["N", 0.0001, 0.8302, 0.5744], ["N", 0.9996, 0.3293, 0.5749], ["Ga", 0.1665, 0.6662, 0.5342], ["Ga", 0.3339, 0.0004, 0.5344], ["Ga", 0.1676, 0.1669, 0.5342], ["Ga", 0.3335, 0.4999, 0.5344], ["Ga", 0.4998, 0.8334, 0.534], ["Ga", 0.501, 0.3332, 0.5347], ["Ga", 0.6664, 0.6669, 0.5339], ["Ga", 0.8332, 1.0, 0.5343], ["Ga", 0.6672, 0.1673, 0.5349], ["Ga", 0.8325, 0.4988, 0.5345], ["Ga", 0.0001, 0.833, 0.5337], ["Ga", 0.9996, 0.3323, 0.5342], ["N", 0.0, 0.5, 0.5206], ["N", 0.1667, 0.8333, 0.5206], ["N", 0.0, 0.0, 0.5206], ["N", 0.1667, 0.3333, 0.5206], ["N", 0.3333, 0.6667, 0.5206], ["N", 0.3333, 0.1667, 0.5206], ["N", 0.5, 0.5, 0.5206], ["N", 0.6667, 0.8333, 0.5206], ["N", 0.5, 0.0, 0.5206], ["N", 0.6667, 0.3333, 0.5206], ["N", 0.8333, 0.6667, 0.5206], ["N", 0.8333, 0.1667, 0.5206], ["Ga", 0.0, 0.5, 0.4796], ["Ga", 0.1667, 0.8333, 0.4796], ["Ga", 0.0, 0.0, 0.4796], ["Ga", 0.1667, 0.3333, 0.4796], ["Ga", 0.3333, 0.6667, 0.4796], ["Ga", 0.3333, 0.1667, 0.4796], ["Ga", 0.5, 0.5, 0.4796], ["Ga", 0.6667, 0.8333, 0.4796], ["Ga", 0.5, 0.0, 0.4796], ["Ga", 0.6667, 0.3333, 0.4796], ["Ga", 0.8333, 0.6667, 0.4796], ["Ga", 0.8333, 0.1667, 0.4796], ["N", 0.1667, 0.6667, 0.4661], ["N", 0.3333, 1.0, 0.4661], ["N", 0.1667, 0.1667, 0.4661], ["N", 0.3333, 0.5, 0.4661], ["N", 0.5, 0.8333, 0.4661], ["N", 0.5, 0.3333, 0.4661], ["N", 0.6667, 0.6667, 0.4661], ["N", 0.8333, 1.0, 0.4661], ["N", 0.6667, 0.1667, 0.4661], ["N", 0.8333, 0.5, 0.4661], ["N", 0.0, 0.8333, 0.4661], ["N", 1.0, 0.3333, 0.4661], ["Ga", 0.1667, 0.6667, 0.4251], ["Ga", 0.3333, 1.0, 0.4251], ["Ga", 0.1667, 0.1667, 0.4251], ["Ga", 0.3333, 0.5, 0.4251], ["Ga", 0.5, 0.8333, 0.4251], ["Ga", 0.5, 0.3333, 0.4251], ["Ga", 0.6667, 0.6667, 0.4251], ["Ga", 0.8333, 1.0, 0.4251], ["Ga", 0.6667, 0.1667, 0.4251], ["Ga", 0.8333, 0.5, 0.4251], ["Ga", 0.0, 0.8333, 0.4251], ["Ga", 1.0, 0.3333, 0.4251], ["N", 0.0, 0.5, 0.4117], ["N", 0.1667, 0.8333, 0.4117], ["N", 0.0, 0.0, 0.4117], ["N", 0.1667, 0.3333, 0.4117], ["N", 0.3333, 0.6667, 0.4117], ["N", 0.3333, 0.1667, 0.4117], ["N", 0.5, 0.5, 0.4117], ["N", 0.6667, 0.8333, 0.4117], ["N", 0.5, 0.0, 0.4117], ["N", 0.6667, 0.3333, 0.4117], ["N", 0.8333, 0.6667, 0.4117], ["N", 0.8333, 0.1667, 0.4117], ["Ga", 0.0, 0.5, 0.3706], ["Ga", 0.1667, 0.8333, 0.3706], ["Ga", 0.0, 0.0, 0.3706], ["Ga", 0.1667, 0.3333, 0.3706], ["Ga", 0.3333, 0.6667, 0.3706], ["Ga", 0.3333, 0.1667, 0.3706], ["Ga", 0.5, 0.5, 0.3706], ["Ga", 0.6667, 0.8333, 0.3706], ["Ga", 0.5, 0.0, 0.3706], ["Ga", 0.6667, 0.3333, 0.3706], ["Ga", 0.8333, 0.6667, 0.3706], ["Ga", 0.8333, 0.1667, 0.3706], ["N", 0.1667, 0.6667, 0.3572], ["N", 0.3333, 1.0, 0.3572], ["N", 0.1667, 0.1667, 0.3572], ["N", 0.3333, 0.5, 0.3572], ["N", 0.5, 0.8333, 0.3572], ["N", 0.5, 0.3333, 0.3572], ["N", 0.6667, 0.6667, 0.3572], ["N", 0.8333, 1.0, 0.3572], ["N", 0.6667, 0.1667, 0.3572], ["N", 0.8333, 0.5, 0.3572], ["N", 0.0, 0.8333, 0.3572], ["N", 1.0, 0.3333, 0.3572], ["H", 0.3333, 1.0, 0.3358], ["H", 0.1667, 0.1667, 0.3358], ["H", 0.3333, 0.5, 0.3358], ["H", 0.5, 0.8333, 0.3358], ["H", 0.6667, 0.6667, 0.3358], ["H", 0.6667, 0.1667, 0.3358], ["H", 0.8333, 0.5, 0.3358], ["H", 0.0, 0.8333, 0.3358], ["H", 1.0, 0.3333, 0.3358], ["Ga", 0.0001, 0.5003, 0.007], ["Ga", 0.1654, 0.8364, 0.9992], ["Ga", 0.9985, 0.0036, 0.0013], ["Ga", 0.1689, 0.3395, 0.0005], ["Ga", 0.3355, 0.6698, 0.9995], ["Ga", 0.3293, 0.1728, 0.9991], ["Ga", 0.5033, 0.505, 0.9991], ["Ga", 0.6637, 0.8332, 0.0011], ["Ga", 0.4963, 0.0011, 0.9985], ["Ga", 0.667, 0.3333, 0.0001], ["Ga", 0.8355, 0.6689, 0.9984], ["Ga", 0.8309, 0.1609, 0.9974], ["N", 0.168, 0.6683, 0.0133], ["N", 0.3317, 0.0045, 0.0132], ["N", 0.1646, 0.1714, 0.0142], ["N", 0.3367, 0.5054, 0.0134], ["N", 0.4985, 0.8365, 0.0135], ["N", 0.5018, 0.3375, 0.0129], ["N", 0.6699, 0.6684, 0.0131], ["N", 0.8301, 0.9989, 0.0142], ["N", 0.6673, 0.1664, 0.0126], ["N", 0.8328, 0.501, 0.0135], ["N", 0.9986, 0.8347, 0.0133], ["N", 0.9961, 0.3307, 0.0133], ["Ga", 0.1691, 0.669, 0.055], ["Ga", 0.3337, 0.0013, 0.0538], ["Ga", 0.167, 0.167, 0.0546], ["Ga", 0.3344, 0.501, 0.0543], ["Ga", 0.5001, 0.8345, 0.0543], ["Ga", 0.4996, 0.3337, 0.0539], ["Ga", 0.6671, 0.6667, 0.0541], ["Ga", 0.8328, 0.9999, 0.0546], ["Ga", 0.6667, 0.1659, 0.0537], ["Ga", 0.8313, 0.5002, 0.0551], ["Ga", 0.9997, 0.8334, 0.0541], ["Ga", 0.999, 0.3305, 0.0548], ["N", 0.0, 0.5, 0.0679], ["N", 0.1667, 0.8333, 0.0679], ["N", 0.0, 0.0, 0.0679], ["N", 0.1667, 0.3333, 0.0679], ["N", 0.3333, 0.6667, 0.0679], ["N", 0.3333, 0.1667, 0.0679], ["N", 0.5, 0.5, 0.0679], ["N", 0.6667, 0.8333, 0.0679], ["N", 0.5, 0.0, 0.0679], ["N", 0.6667, 0.3333, 0.0679], ["N", 0.8333, 0.6667, 0.0679], ["N", 0.8333, 0.1667, 0.0679], ["Ga", 0.0, 0.5, 0.109], ["Ga", 0.1667, 0.8333, 0.109], ["Ga", 0.0, 0.0, 0.109], ["Ga", 0.1667, 0.3333, 0.109], ["Ga", 0.3333, 0.6667, 0.109], ["Ga", 0.3333, 0.1667, 0.109], ["Ga", 0.5, 0.5, 0.109], ["Ga", 0.6667, 0.8333, 0.109], ["Ga", 0.5, 0.0, 0.109], ["Ga", 0.6667, 0.3333, 0.109], ["Ga", 0.8333, 0.6667, 0.109], ["Ga", 0.8333, 0.1667, 0.109], ["N", 0.1667, 0.6667, 0.1224], ["N", 0.3333, 1.0, 0.1224], ["N", 0.1667, 0.1667, 0.1224], ["N", 0.3333, 0.5, 0.1224], ["N", 0.5, 0.8333, 0.1224], ["N", 0.5, 0.3333, 0.1224], ["N", 0.6667, 0.6667, 0.1224], ["N", 0.8333, 1.0, 0.1224], ["N", 0.6667, 0.1667, 0.1224], ["N", 0.8333, 0.5, 0.1224], ["N", 0.0, 0.8333, 0.1224], ["N", 1.0, 0.3333, 0.1224], ["Ga", 0.1667, 0.6667, 0.1634], ["Ga", 0.3333, 1.0, 0.1634], ["Ga", 0.1667, 0.1667, 0.1634], ["Ga", 0.3333, 0.5, 0.1634], ["Ga", 0.5, 0.8333, 0.1634], ["Ga", 0.5, 0.3333, 0.1634], ["Ga", 0.6667, 0.6667, 0.1634], ["Ga", 0.8333, 1.0, 0.1634], ["Ga", 0.6667, 0.1667, 0.1634], ["Ga", 0.8333, 0.5, 0.1634], ["Ga", 0.0, 0.8333, 0.1634], ["Ga", 1.0, 0.3333, 0.1634], ["N", 0.0, 0.5, 0.1769], ["N", 0.1667, 0.8333, 0.1769], ["N", 0.0, 0.0, 0.1769], ["N", 0.1667, 0.3333, 0.1769], ["N", 0.3333, 0.6667, 0.1769], ["N", 0.3333, 0.1667, 0.1769], ["N", 0.5, 0.5, 0.1769], ["N", 0.6667, 0.8333, 0.1769], ["N", 0.5, 0.0, 0.1769], ["N", 0.6667, 0.3333, 0.1769], ["N", 0.8333, 0.6667, 0.1769], ["N", 0.8333, 0.1667, 0.1769], ["Ga", 0.0, 0.5, 0.2179], ["Ga", 0.1667, 0.8333, 0.2179], ["Ga", 0.0, 0.0, 0.2179], ["Ga", 0.1667, 0.3333, 0.2179], ["Ga", 0.3333, 0.6667, 0.2179], ["Ga", 0.3333, 0.1667, 0.2179], ["Ga", 0.5, 0.5, 0.2179], ["Ga", 0.6667, 0.8333, 0.2179], ["Ga", 0.5, 0.0, 0.2179], ["Ga", 0.6667, 0.3333, 0.2179], ["Ga", 0.8333, 0.6667, 0.2179], ["Ga", 0.8333, 0.1667, 0.2179], ["N", 0.1667, 0.6667, 0.2313], ["N", 0.3333, 1.0, 0.2313], ["N", 0.1667, 0.1667, 0.2313], ["N", 0.3333, 0.5, 0.2313], ["N", 0.5, 0.8333, 0.2313], ["N", 0.5, 0.3333, 0.2313], ["N", 0.6667, 0.6667, 0.2313], ["N", 0.8333, 1.0, 0.2313], ["N", 0.6667, 0.1667, 0.2313], ["N", 0.8333, 0.5, 0.2313], ["N", 0.0, 0.8333, 0.2313], ["N", 1.0, 0.3333, 0.2313], ["H", 0.3333, 1.0, 0.2527], ["H", 0.1667, 0.1667, 0.2527], ["H", 0.3333, 0.5, 0.2527], ["H", 0.5, 0.8333, 0.2527], ["H", 0.6667, 0.6667, 0.2527], ["H", 0.6667, 0.1667, 0.2527], ["H", 0.8333, 0.5, 0.2527], ["H", 0.0, 0.8333, 0.2527], ["H", 1.0, 0.3333, 0.2527], ["Zr", 0.2655, 0.6945, 0.7684], ["Zr", 0.3975, 0.5998, 0.7086], ["N", 0.9897, 0.6559, 0.6749], ["Zr", 0.8146, 0.9426, 0.937], ["Zn", 0.3316, 0.0035, 0.6436], ["O", 0.8556, 0.851, 0.6701], ["N", 0.3192, 0.8337, 0.8488], ["Zn", 0.9951, 0.8132, 0.6464], ["O", 0.567, 0.6039, 0.7281], ["O", 0.4504, 0.8276, 0.7928], ["N", 0.6419, 0.0278, 0.854], ["O", 0.672, 0.7622, 0.9107], ["Zn", 0.6777, 0.1396, 0.9437], ["N", 0.2157, 0.5031, 0.7838], ["O", 0.7123, 0.4327, 0.7267], ["Zn", 0.8494, 0.1402, 0.7009], ["Zn", 0.7302, 0.4835, 0.9373], ["Zn", 0.9922, 0.3146, 0.6459], ["Zr", 0.6829, 0.8676, 0.8677], ["N", 0.244, 0.9946, 0.9043], ["N", 0.3386, 0.9158, 0.6801], ["Zn", 0.3609, 0.4397, 0.7749], ["Zn", 0.4972, 0.0136, 0.7057], ["N", 0.0226, 0.528, 0.8316], ["O", 0.6505, 0.8264, 0.6272], ["O", 0.9963, 0.0163, 0.9627], ["Zn", 0.652, 0.2702, 0.8177], ["O", 0.5115, 0.5092, 0.628], ["Zn", 0.166, 0.005, 0.9468], ["Zn", 0.5558, 0.9391, 0.7558], ["Zr", 0.131, 0.4259, 0.8231], ["Zn", 0.7968, 0.0708, 0.8207], ["N", 0.4427, 0.1354, 0.8122], ["Zn", 0.8415, 0.507, 0.6458], ["O", 0.3725, 0.4387, 0.6788], ["Zr", 0.0278, 0.8288, 0.7611], ["O", 0.5016, 0.5221, 0.9604], ["Zn", 0.6318, 0.4068, 0.8761], ["N", 0.8341, 0.1511, 0.6296], ["O", 0.839, 0.703, 0.7415], ["N", 0.6781, 0.1236, 0.6875], ["Zn", 0.0914, 0.1607, 0.7983], ["Zn", 0.3273, 0.4986, 0.6428], ["Zr", 0.3314, 0.8475, 0.937], ["Zn", 0.6204, 0.7738, 0.796], ["Zn", 0.4563, 0.1793, 0.7676], ["Zn", 0.0019, 0.9498, 0.7008], ["O", 0.1735, 0.3693, 0.9627], ["O", 0.9603, 0.878, 0.9191], ["Zr", 0.9314, 0.8613, 0.8252], ["O", 0.9127, 0.2344, 0.7527], ["Zn", 0.1696, 0.156, 0.6428], ["O", 0.8816, 0.6993, 0.7989], ["Zn", 0.4115, 0.1595, 0.8939], ["Zn", 0.8928, 0.0447, 0.7589], ["N", 0.3166, 0.1876, 0.9592], ["Zn", 0.8447, 0.9939, 0.6427], ["N", 0.3277, 0.6653, 0.6287], ["N", 0.438, 0.3128, 0.8686], ["N", 0.7833, 0.5346, 0.8984], ["O", 0.0132, 0.2966, 0.6854], ["O", 0.8821, 0.8852, 0.8697], ["O", 0.9552, 0.3623, 0.8889], ["N", 0.1666, 0.8326, 0.9601], ["Zr", 0.3289, 0.2009, 0.8335], ["Zn", 0.0061, 0.7218, 0.9367], ["Zn", 0.8934, 0.5324, 0.8064], ["O", 0.6822, 0.1226, 0.8002], ["N", 0.1311, 0.9024, 0.7234], ["O", 0.2454, 0.4283, 0.7286], ["O", 0.0097, 0.9892, 0.6261], ["N", 0.6698, 0.3356, 0.6324], ["Zn", 0.2846, 0.0575, 0.6995], ["O", 0.7331, 0.4022, 0.7862], ["Zn", 0.6862, 0.1725, 0.6474], ["N", 0.0082, 0.9809, 0.7839], ["O", 0.8705, 0.9897, 0.7191], ["Zr", 0.4504, 0.8214, 0.6554], ["Zn", 0.1497, 0.6503, 0.6429], ["O", 0.1328, 0.0489, 0.8455], ["Zn", 0.1489, 0.7348, 0.8261], ["O", 0.6671, 0.3236, 0.9607], ["O", 0.9871, 0.2248, 0.8219], ["O", 0.094, 0.1911, 0.9072], ["Zn", 0.6694, 0.2639, 0.7097], ["Zn", 0.1424, 0.3815, 0.8946], ["Zn", 0.2024, 0.8425, 0.878], ["O", 0.7443, 0.3416, 0.8547], ["O", 0.1634, 0.8286, 0.627], ["O", 0.653, 0.822, 0.962], ["O", 0.8395, 0.6462, 0.9601], ["O", 0.4964, 0.9863, 0.6279], ["O", 0.9954, 0.4846, 0.6271], ["Zn", 0.3585, 0.7015, 0.8675], ["Zn", 0.722, 0.7971, 0.729], ["O", 0.3531, 0.6985, 0.9605], ["Zn", 0.7362, 0.2186, 0.763], ["O", 0.1643, 0.7921, 0.7861], ["O", 0.5528, 0.743, 0.6791], ["O", 0.6958, 0.8907, 0.7623], ["O", 0.6675, 0.5286, 0.6755], ["Zn", 0.327, 0.3531, 0.9443], ["N", 0.4553, 0.3464, 0.7574], ["Zr", 0.4862, 0.6638, 0.9335], ["Zr", 0.4811, 0.9713, 0.8225], ["O", 0.3475, 0.4783, 0.9124], ["O", 0.7811, 0.0352, 0.9014], ["O", 0.2679, 0.3125, 0.8116], ["O", 0.5602, 0.5847, 0.7894], ["N", 0.5465, 0.102, 0.7444], ["O", 0.0107, 0.7521, 0.8541], ["Zr", 0.1586, 0.7389, 0.7017], ["O", 0.8217, 0.6675, 0.6261], ["Zn", 0.4168, 0.4789, 0.8727], ["O", 0.1684, 0.3267, 0.6278], ["O", 0.6002, 0.1871, 0.9071], ["O", 0.1074, 0.6183, 0.7384], ["Zr", 0.6768, 0.6888, 0.654], ["O", 0.4144, 0.7706, 0.9078], ["O", 0.4018, 0.7551, 0.736], ["O", 0.4658, 0.2372, 0.6912], ["Zr", 0.5063, 0.3401, 0.6529], ["Zn", 0.4889, 0.3811, 0.7172], ["Zr", 0.7469, 0.1873, 0.8817], ["Zn", 0.0819, 0.4089, 0.7482], ["N", 0.7539, 0.8756, 0.8254], ["O", 0.2747, 0.6529, 0.6838], ["Zn", 0.0228, 0.2203, 0.945], ["Zn", 0.8327, 0.5874, 0.7027], ["Zn", 0.1805, 0.2997, 0.6955], ["Zr", 0.0783, 0.0223, 0.8882], ["Zr", 0.9543, 0.5414, 0.8745], ["O", 0.2407, 0.4853, 0.8605], ["N", 0.4894, 0.0089, 0.9582], ["O", 0.1573, 0.12, 0.6837], ["N", 0.833, 0.1335, 0.9576], ["Zn", 0.4737, 0.1757, 0.9498], ["N", 0.3473, 0.1759, 0.6298], ["Zn", 0.8178, 0.7197, 0.8954], ["O", 0.521, 0.6751, 0.862], ["O", 0.0932, 0.6709, 0.904], ["Zr", 0.6603, 0.5218, 0.7634]]}, "definitions": "The barrier for holes is the channel's valence edge less the insulator's, and that for electrons is the insulator's conduction edge less the channel's. By our own rule, the glass's valence edge passes over one filled level for every 20 anions, which in oxides usually puts it 0.2 to 0.7 eV under the highest, and with nitrogen can put it further. Its conduction edge passes over up to as many empty levels that are spread over fewer than ten atoms.", "run_times": ["r²SCAN and HSE06 on the channel's crystal (4 atoms): 11 s on 16 vCPUs (Intel Xeon).", "melt, quench and vibrations of the glass with PET-MAD, 6 runs (128 atoms): 3,413 to 4,188 s each on 4 vCPUs (AMD EPYC).", "r²SCAN relaxation of the glass in the DFT code, 6 runs (128 atoms): 223 to 521 s each on 16 vCPUs (AMD EPYC).", "levels of the glass in the DFT code, once with HSE06 and twice with dielectric-dependent PBE0, 6 runs (128 atoms): 466 to 621 s each on 16 vCPUs (AMD EPYC).", "melt and quench of the insulator on the channel with PET-MAD, 10 runs (310 atoms): 1,434 to 2,290 s each on 16 vCPUs (AMD EPYC).", "r²SCAN relaxation of the stack in the DFT code, 10 runs (400 atoms): 517 to 1,335 s each on 16 vCPUs (AMD EPYC, Intel Xeon)."]}